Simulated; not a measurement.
{"series": "Ta on Sn in Zn₂SnO₄", "what_changes": "the dopant's concentration, and with it the shape of its ordered array", "about": "These values are gathered from the members' own records, and the series may have further members that aren't given here. A pair of members is compared in the methods that have both. The methods disagree on it if two put it in opposite orders, each by more than any stated margin, and it's otherwise too close to tell if one is within that margin. Signs are counted likewise. A percentage is null where the mean size is within the margin. Agreement between methods doesn't show that they're right.", "quantities": [{"quantity": "free electrons for each dopant, with holes negative", "methods_and_checks": ["Plane-wave PAW calculations in VASP 6.6.1 (our patched build) of ordered supercells with the undoped lattice, on r²SCAN's structures (with rVV10 in a layered host), with no spin–orbit coupling. Our own script unfolds their bands onto the host's."], "members": [{"member": "6.25% of the Sn sites (7.7×10²⁰ cm⁻³)", "r²SCAN": 1.0, "LAK": 1.0}, {"member": "12.5% of the Sn sites (1.5×10²¹ cm⁻³)", "HSE06": 1.0, "r²SCAN": 1.0, "LAK": 1.0}, {"member": "25% of the Sn sites (3.1×10²¹ cm⁻³)", "note": "In TASK its own states pin the Fermi level, so its carriers are a rough estimate, which is very sensitive to its bonds and the k-mesh. In HSE06, r²SCAN, TASK and LAK its effect on the Fermi level is uncertain. In HSE06, r²SCAN and LAK it mixes so much with the band that its mass is rough.", "HSE06": 1.0, "r²SCAN": 1.0, "LAK": 1.0}]}, {"quantity": "the change in the gap between the host's band edges, at the undoped lattice, in eV", "methods_and_checks": ["Plane-wave PAW calculations in VASP 6.6.1 (our patched build) of ordered supercells with the undoped lattice, on r²SCAN's structures (with rVV10 in a layered host), with no spin–orbit coupling. Our own script unfolds their bands onto the host's. None of these functionals has the carriers' dynamical screening, which narrows a real doped crystal's gap, and only the hybrid has part of their exchange. The gap's narrowing by carriers missed our check: for Si in β-Ga₂O₃ and Zn in GaAs, HSE06 gave only about 12% of that inferred from measurements, and the meta-GGAs about 5%. It missed our check on the differences between one host's dopants. The array's shape matters. For 147 dopants in two shapes of cell, scaled to one concentration, r²SCAN's change of gap differed by a median of 0.012 eV (28% of it), and for one in ten by over 0.04 eV, or more than its own size. The edges are the host's own, at 0.56 of the way from Γ to Z and at Γ, and each is the mean of any states that the dopant splits, at one k-point of the cell. Its own states, a split-off one or another valley may lie further into the gap."], "members": [{"member": "6.25% of the Sn sites (7.7×10²⁰ cm⁻³)", "r²SCAN": 0.068, "TASK": 0.051, "LAK": 0.067}, {"member": "12.5% of the Sn sites (1.5×10²¹ cm⁻³)", "HSE06": 0.008, "r²SCAN": 0.154, "TASK": 0.129, "LAK": 0.156}, {"member": "25% of the Sn sites (3.1×10²¹ cm⁻³)", "note": "In TASK its own states pin the Fermi level, so its carriers are a rough estimate, which is very sensitive to its bonds and the k-mesh. In HSE06, r²SCAN, TASK and LAK its effect on the Fermi level is uncertain. In HSE06, r²SCAN and LAK it mixes so much with the band that its mass is rough.", "HSE06": 0.038, "r²SCAN": 0.283, "TASK": 0.242, "LAK": 0.286}], "agreement": {"margin": 0.01, "all methods": {"on_each_member's_sign": {"agree": 2, "disagree": 0, "too_close_to_tell": 1}, "on_each_pair's_order": {"agree": 3, "disagree": 0}}, "TASK against r²SCAN": {"on_each_member's_sign": {"agree": 3, "disagree": 0}, "on_each_pair's_order": {"agree": 3, "disagree": 0}, "mean_difference": -0.0277, "mean_absolute_difference_as_percent_of_the_mean_size": 16.4, "mean_absolute_difference_in_changes_between_members_as_percent_of_their_mean_size": 11.2}, "LAK against r²SCAN": {"on_each_member's_sign": {"agree": 3, "disagree": 0}, "on_each_pair's_order": {"agree": 3, "disagree": 0}, "mean_difference": 0.00133, "mean_absolute_difference_as_percent_of_the_mean_size": 1.2, "mean_absolute_difference_in_changes_between_members_as_percent_of_their_mean_size": 1.9}, "HSE06 against r²SCAN": {"on_each_member's_sign": {"agree": 1, "disagree": 0, "too_close_to_tell": 1}, "on_each_pair's_order": {"agree": 1, "disagree": 0}, "mean_difference": -0.195, "mean_absolute_difference_as_percent_of_the_mean_size": 89.5, "mean_absolute_difference_in_changes_between_members_as_percent_of_their_mean_size": 76.7}}}, {"quantity": "the change in the gap once the lattice is free, in eV", "methods_and_checks": ["Plane-wave PAW calculations in VASP 6.6.1 (our patched build) of ordered supercells with the undoped lattice, on r²SCAN's structures (with rVV10 in a layered host), with no spin–orbit coupling. Our own script unfolds their bands onto the host's. None of these functionals has the carriers' dynamical screening, which narrows a real doped crystal's gap, and only the hybrid has part of their exchange. The gap's narrowing by carriers missed our check: for Si in β-Ga₂O₃ and Zn in GaAs, HSE06 gave only about 12% of that inferred from measurements, and the meta-GGAs about 5%. It missed our check on the differences between one host's dopants. The array's shape matters. For 147 dopants in two shapes of cell, scaled to one concentration, r²SCAN's change of gap differed by a median of 0.012 eV (28% of it), and for one in ten by over 0.04 eV, or more than its own size. The edges are the host's own, at 0.56 of the way from Γ to Z and at Γ, and each is the mean of any states that the dopant splits, at one k-point of the cell. Its own states, a split-off one or another valley may lie further into the gap. To that is added the undoped host's change of gap, in r²SCAN, under the strain that would free the doped cell."], "members": [{"member": "6.25% of the Sn sites (7.7×10²⁰ cm⁻³)", "r²SCAN": 0.054, "TASK": 0.037, "LAK": 0.053}, {"member": "12.5% of the Sn sites (1.5×10²¹ cm⁻³)", "HSE06": -0.02, "r²SCAN": 0.127, "TASK": 0.101, "LAK": 0.128}, {"member": "25% of the Sn sites (3.1×10²¹ cm⁻³)", "note": "In TASK its own states pin the Fermi level, so its carriers are a rough estimate, which is very sensitive to its bonds and the k-mesh. In HSE06, r²SCAN, TASK and LAK its effect on the Fermi level is uncertain. In HSE06, r²SCAN and LAK it mixes so much with the band that its mass is rough.", "HSE06": -0.01, "r²SCAN": 0.235, "TASK": 0.194, "LAK": 0.239}], "agreement": {"margin": 0.01, "all methods": {"on_each_member's_sign": {"agree": 1, "disagree": 1, "too_close_to_tell": 1}, "on_each_pair's_order": {"agree": 2, "disagree": 0, "too_close_to_tell": 1}}, "TASK against r²SCAN": {"on_each_member's_sign": {"agree": 3, "disagree": 0}, "on_each_pair's_order": {"agree": 3, "disagree": 0}, "mean_difference": -0.028, "mean_absolute_difference_as_percent_of_the_mean_size": 20.2, "mean_absolute_difference_in_changes_between_members_as_percent_of_their_mean_size": 13.3}, "LAK against r²SCAN": {"on_each_member's_sign": {"agree": 3, "disagree": 0}, "on_each_pair's_order": {"agree": 3, "disagree": 0}, "mean_difference": 0.00133, "mean_absolute_difference_as_percent_of_the_mean_size": 1.4, "mean_absolute_difference_in_changes_between_members_as_percent_of_their_mean_size": 2.8}, "HSE06 against r²SCAN": {"on_each_member's_sign": {"agree": 0, "disagree": 1, "too_close_to_tell": 1}, "on_each_pair's_order": {"agree": 0, "disagree": 0, "too_close_to_tell": 1}, "mean_difference": -0.196, "mean_absolute_difference_as_percent_of_the_mean_size": 108.3, "mean_absolute_difference_in_changes_between_members_as_percent_of_their_mean_size": 90.7}}}, {"quantity": "the Fermi level's depth into the conduction band, in eV", "methods_and_checks": ["Plane-wave PAW calculations in VASP 6.6.1 (our patched build) of ordered supercells with the undoped lattice, on r²SCAN's structures (with rVV10 in a layered host), with no spin–orbit coupling. Our own script unfolds their bands onto the host's. The rise of the absorption edge, or of the Fermi level over the valence edge, missed our check: for 10 donors in oxides and GaN, HSE06's was always above the measured one, by a median of 0.24 eV, or 82%, and the meta-GGAs' by 0.23 to 0.29 eV. It had the right order in 39 of the 41 pairs of one lab's samples that differ by over 0.05 eV. Between two shapes of cell, for 120 donors and acceptors in r²SCAN, the dopant's effect on the Fermi level differed by a median of 0.006 eV (2% of its depth), and for one in ten by over 0.04 eV (9%). Its effect on the mass differed by under 4% of the mass for nine in ten."], "members": [{"member": "6.25% of the Sn sites (7.7×10²⁰ cm⁻³)", "r²SCAN": 0.94, "TASK": 0.863, "LAK": 0.92}, {"member": "12.5% of the Sn sites (1.5×10²¹ cm⁻³)", "HSE06": 1.341, "r²SCAN": 1.286, "TASK": 1.176, "LAK": 1.273}, {"member": "25% of the Sn sites (3.1×10²¹ cm⁻³)", "note": "In TASK its own states pin the Fermi level, so its carriers are a rough estimate, which is very sensitive to its bonds and the k-mesh. In HSE06, r²SCAN, TASK and LAK its effect on the Fermi level is uncertain. In HSE06, r²SCAN and LAK it mixes so much with the band that its mass is rough.", "HSE06": 1.809, "r²SCAN": 1.689, "TASK": 1.49, "LAK": 1.686}], "agreement": {"margin": 0.03, "all methods": {"on_each_member's_sign": {"agree": 3, "disagree": 0}, "on_each_pair's_order": {"agree": 3, "disagree": 0}}, "TASK against r²SCAN": {"on_each_member's_sign": {"agree": 3, "disagree": 0}, "on_each_pair's_order": {"agree": 3, "disagree": 0}, "mean_difference": -0.129, "mean_absolute_difference_as_percent_of_the_mean_size": 9.9, "mean_absolute_difference_in_changes_between_members_as_percent_of_their_mean_size": 16.3}, "LAK against r²SCAN": {"on_each_member's_sign": {"agree": 3, "disagree": 0}, "on_each_pair's_order": {"agree": 3, "disagree": 0}, "mean_difference": -0.012, "mean_absolute_difference_as_percent_of_the_mean_size": 0.9, "mean_absolute_difference_in_changes_between_members_as_percent_of_their_mean_size": 2.3}, "HSE06 against r²SCAN": {"on_each_member's_sign": {"agree": 2, "disagree": 0}, "on_each_pair's_order": {"agree": 1, "disagree": 0}, "mean_difference": 0.0875, "mean_absolute_difference_as_percent_of_the_mean_size": 5.9, "mean_absolute_difference_in_changes_between_members_as_percent_of_their_mean_size": 16.1}}}, {"quantity": "the electrons' optical mass, in free electron masses", "methods_and_checks": ["Plane-wave PAW calculations in VASP 6.6.1 (our patched build) of ordered supercells with the undoped lattice, on r²SCAN's structures (with rVV10 in a layered host), with no spin–orbit coupling. Our own script unfolds their bands onto the host's. The masses missed our check against measured plasma energies: for 10 pairs of host and dopant, HSE06's median error was 32%, and the meta-GGAs' 19 to 34%. In HSE06, Mo in In₂O₃ got no mass, and counts as a miss. P in Ge was within 1%, Sn in In₂O₃ about 10% too light, C in GaAs 45% too heavy, and Nb in SrTiO₃ 65% too light. Two labs' masses for Al in ZnO themselves differ by a factor of 1.8. Between two shapes of cell, for 120 donors and acceptors in r²SCAN, the dopant's effect on the Fermi level differed by a median of 0.006 eV (2% of its depth), and for one in ten by over 0.04 eV (9%). Its effect on the mass differed by under 4% of the mass for nine in ten."], "members": [{"member": "6.25% of the Sn sites (7.7×10²⁰ cm⁻³)", "r²SCAN": 0.406, "TASK": 0.426, "LAK": 0.407}, {"member": "12.5% of the Sn sites (1.5×10²¹ cm⁻³)", "HSE06": 0.475, "r²SCAN": 0.513, "TASK": 0.592, "LAK": 0.507}, {"member": "25% of the Sn sites (3.1×10²¹ cm⁻³)", "note": "In TASK its own states pin the Fermi level, so its carriers are a rough estimate, which is very sensitive to its bonds and the k-mesh. In HSE06, r²SCAN, TASK and LAK its effect on the Fermi level is uncertain. In HSE06, r²SCAN and LAK it mixes so much with the band that its mass is rough.", "HSE06": 0.66, "r²SCAN": 0.752, "LAK": 0.739}], "agreement": {"margin": 0.05, "all methods": {"on_each_member's_sign": {"agree": 3, "disagree": 0}, "on_each_pair's_order": {"agree": 3, "disagree": 0}}, "LAK against r²SCAN": {"on_each_member's_sign": {"agree": 3, "disagree": 0}, "on_each_pair's_order": {"agree": 3, "disagree": 0}, "mean_difference": -0.006, "mean_absolute_difference_as_percent_of_the_mean_size": 1.2, "mean_absolute_difference_in_changes_between_members_as_percent_of_their_mean_size": 4.0}, "TASK against r²SCAN": {"on_each_member's_sign": {"agree": 2, "disagree": 0}, "on_each_pair's_order": {"agree": 1, "disagree": 0}, "mean_difference": 0.0495, "mean_absolute_difference_as_percent_of_the_mean_size": 10.8, "mean_absolute_difference_in_changes_between_members_as_percent_of_their_mean_size": 55.1}, "HSE06 against r²SCAN": {"on_each_member's_sign": {"agree": 2, "disagree": 0}, "on_each_pair's_order": {"agree": 1, "disagree": 0}, "mean_difference": -0.065, "mean_absolute_difference_as_percent_of_the_mean_size": 10.3, "mean_absolute_difference_in_changes_between_members_as_percent_of_their_mean_size": 22.6}}}, {"quantity": "the electrons' optical mass over that of the undoped host's rigid bands with as many, less one, in %", "methods_and_checks": ["Plane-wave PAW calculations in VASP 6.6.1 (our patched build) of ordered supercells with the undoped lattice, on r²SCAN's structures (with rVV10 in a layered host), with no spin–orbit coupling. Our own script unfolds their bands onto the host's. Between two shapes of cell, for 120 donors and acceptors in r²SCAN, the dopant's effect on the Fermi level differed by a median of 0.006 eV (2% of its depth), and for one in ten by over 0.04 eV (9%). Its effect on the mass differed by under 4% of the mass for nine in ten."], "members": [{"member": "6.25% of the Sn sites (7.7×10²⁰ cm⁻³)", "r²SCAN": 2.0, "TASK": 2.0, "LAK": 2.0}, {"member": "12.5% of the Sn sites (1.5×10²¹ cm⁻³)", "HSE06": 5.0, "r²SCAN": 10.0, "TASK": 23.0, "LAK": 10.0}, {"member": "25% of the Sn sites (3.1×10²¹ cm⁻³)", "note": "In TASK its own states pin the Fermi level, so its carriers are a rough estimate, which is very sensitive to its bonds and the k-mesh. In HSE06, r²SCAN, TASK and LAK its effect on the Fermi level is uncertain. In HSE06, r²SCAN and LAK it mixes so much with the band that its mass is rough.", "HSE06": 18.0, "r²SCAN": 29.0, "LAK": 30.0}], "agreement": {"margin": 8.0, "all methods": {"on_each_member's_sign": {"agree": 1, "disagree": 0, "too_close_to_tell": 2}, "on_each_pair's_order": {"agree": 2, "disagree": 0, "too_close_to_tell": 1}}, "LAK against r²SCAN": {"on_each_member's_sign": {"agree": 2, "disagree": 0, "too_close_to_tell": 1}, "on_each_pair's_order": {"agree": 2, "disagree": 0, "too_close_to_tell": 1}, "mean_difference": 0.333, "mean_absolute_difference_as_percent_of_the_mean_size": 2.4, "mean_absolute_difference_in_changes_between_members_as_percent_of_their_mean_size": 3.7}, "TASK against r²SCAN": {"on_each_member's_sign": {"agree": 1, "disagree": 0, "too_close_to_tell": 1}, "on_each_pair's_order": {"agree": 0, "disagree": 0, "too_close_to_tell": 1}, "mean_difference": 6.5, "mean_absolute_difference_as_percent_of_the_mean_size": null, "mean_absolute_difference_in_changes_between_members_as_percent_of_their_mean_size": null}, "HSE06 against r²SCAN": {"on_each_member's_sign": {"agree": 1, "disagree": 0, "too_close_to_tell": 1}, "on_each_pair's_order": {"agree": 1, "disagree": 0}, "mean_difference": -8.0, "mean_absolute_difference_as_percent_of_the_mean_size": 41.0, "mean_absolute_difference_in_changes_between_members_as_percent_of_their_mean_size": 31.6}}}, {"quantity": "the rise of the vertical absorption edge with electrons, at the undoped lattice, in eV", "methods_and_checks": ["Plane-wave PAW calculations in VASP 6.6.1 (our patched build) of ordered supercells with the undoped lattice, on r²SCAN's structures (with rVV10 in a layered host), with no spin–orbit coupling. Our own script unfolds their bands onto the host's. None of these functionals has the carriers' dynamical screening, which narrows a real doped crystal's gap, and only the hybrid has part of their exchange. The rise of the absorption edge, or of the Fermi level over the valence edge, missed our check: for 10 donors in oxides and GaN, HSE06's was always above the measured one, by a median of 0.24 eV, or 82%, and the meta-GGAs' by 0.23 to 0.29 eV. It had the right order in 39 of the 41 pairs of one lab's samples that differ by over 0.05 eV."], "members": [{"member": "6.25% of the Sn sites (7.7×10²⁰ cm⁻³)", "r²SCAN": 1.001, "TASK": 0.904, "LAK": 0.981}, {"member": "12.5% of the Sn sites (1.5×10²¹ cm⁻³)", "HSE06": 1.347, "r²SCAN": 1.434, "TASK": 1.296, "LAK": 1.422}, {"member": "25% of the Sn sites (3.1×10²¹ cm⁻³)", "note": "In TASK its own states pin the Fermi level, so its carriers are a rough estimate, which is very sensitive to its bonds and the k-mesh. In HSE06, r²SCAN, TASK and LAK its effect on the Fermi level is uncertain. In HSE06, r²SCAN and LAK it mixes so much with the band that its mass is rough.", "HSE06": 1.843, "r²SCAN": 1.965, "TASK": 1.722, "LAK": 1.967}], "agreement": {"margin": 0.03, "all methods": {"on_each_member's_sign": {"agree": 3, "disagree": 0}, "on_each_pair's_order": {"agree": 3, "disagree": 0}}, "TASK against r²SCAN": {"on_each_member's_sign": {"agree": 3, "disagree": 0}, "on_each_pair's_order": {"agree": 3, "disagree": 0}, "mean_difference": -0.159, "mean_absolute_difference_as_percent_of_the_mean_size": 10.9, "mean_absolute_difference_in_changes_between_members_as_percent_of_their_mean_size": 15.1}, "LAK against r²SCAN": {"on_each_member's_sign": {"agree": 3, "disagree": 0}, "on_each_pair's_order": {"agree": 3, "disagree": 0}, "mean_difference": -0.01, "mean_absolute_difference_as_percent_of_the_mean_size": 0.8, "mean_absolute_difference_in_changes_between_members_as_percent_of_their_mean_size": 2.3}, "HSE06 against r²SCAN": {"on_each_member's_sign": {"agree": 2, "disagree": 0}, "on_each_pair's_order": {"agree": 1, "disagree": 0}, "mean_difference": -0.105, "mean_absolute_difference_as_percent_of_the_mean_size": 6.1, "mean_absolute_difference_in_changes_between_members_as_percent_of_their_mean_size": 6.6}}}, {"quantity": "the lattice's mean linear strain over the dopants' density, in Å³", "methods_and_checks": ["r²SCAN in VASP 6.6.1 (our patched build): the stress of an ordered supercell, relaxed at the undoped lattice, over the host's stiffness. Against measured lattices, for 17 dopants in Si, Ge, diamond, GaAs, GaSb and two oxides, the median error in the strain over the dopants' density was 0.25 Å³, or 9%, with every sign right, which passed our check. In those oxides, Nb's in SrTiO₃ was 1% too large, and Sn's in In₂O₃ 37% too small. It has no layered host."], "members": [{"member": "6.25% of the Sn sites (7.7×10²⁰ cm⁻³)", "r²SCAN": 1.65}, {"member": "12.5% of the Sn sites (1.5×10²¹ cm⁻³)", "r²SCAN": 1.6}, {"member": "25% of the Sn sites (3.1×10²¹ cm⁻³)", "note": "In TASK its own states pin the Fermi level, so its carriers are a rough estimate, which is very sensitive to its bonds and the k-mesh. In HSE06, r²SCAN, TASK and LAK its effect on the Fermi level is uncertain. In HSE06, r²SCAN and LAK it mixes so much with the band that its mass is rough.", "r²SCAN": 1.41}]}]}